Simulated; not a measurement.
{"material": "Ti₃AlC₂ on AlGaN₂(0001)", "family": "contacts to nitride semiconductors", "design": {"semiconductor": "AlGaN2", "face": "(0001)", "contact": "Ti3AlC2"}, "name": "Ti₃AlC₂ on AlGaN₂(0001)", "semiconductor": "AlGaN2", "semiconductor_face": "(0001)", "contact": "Ti3AlC2", "contact_structure": "MAX phase", "contact_space_group": "P6_3/mmc", "spin": "none, so any magnetic order is left out", "terminating_element": null, "segregated_element": null, "method": "Periodic cells of alternating semiconductor and contact, each with two interfaces and its own orientation of the contact, which takes the strain. The learned potential PET-MAD chose each cell's endings and arrangement. Our DFT code then relaxed all but the semiconductor's middle in r²SCAN (PAW, 480 eV). A barrier joins r²SCAN's Fermi level to the bulk's HSE06 band edges through the electrostatic potential in that middle, with spin–orbit coupling in the valence edge. It is the named face's, and the interface energy is the mean of that face's and the opposite one's. The interface energy is against the bulk semiconductor and the strained contact, whose strain energy is the learned potential's, at the chemical potentials given, which are in the middle of any range that is left free, and against the pure element for any added atoms. That with no reservoir has each cell at the potentials that favour it least, of those that the two crystals allow with the difference between the two mixed elements held as given. A relaxation has settled once its forces are under 0.12 eV/Å and the next step promises under 0.03 eV, or once they are under 0.35 eV/Å and two steps have gained under 0.03 eV.", "check_against_measurements": {"summary": "This method failed its comparison with measurements on such contacts. Against published electron barriers of 13 contacts on GaN and AlN, it was 1.16 eV off (root mean square), though studies of n-type and p-type layers differ by more than that among themselves. Within one study, the difference between two contacts was 1.00 eV off, which is worse than the 0.42 eV of predicting none. AlGaN₂, BN, most compounds and interface energies are unchecked. That comparison came before the search was made to favour stoichiometric faces, and a rerun of most of its cases was still worse than predicting none. The calculated gaps of GaN and AlN are 3.15 and 5.61 eV, against a measured 3.43 (Liu et al., MRS Proceedings) and 6.02 (Physical Review B 82, 075208, 2010). So these values are this method's, and aren't known to be a real contact's.", "properties": {}}, "notes": ["across this face the ordered alloy is a stack of pure planes, and each face is tried with only three of its four endings, so which parent compound's layer the contact meets, and a surplus of up to a plane, needn't be a preference", "on this polar face the barrier is rough, as the potential's slope in the semiconductor's middle is followed in a straight line to the face", "every interface is clean and at 0 K; the search lets the outer 3 to 4 Å of each crystal mix, which for a reactive metal can take up most or all of the contact, as that may be only 11 Å thick", "the search is short and can miss the lowest arrangement, and the barriers have no image lowering or band bending", "the k-mesh is shifted to leave out the zone's centre, so states at a band's very edge aren't sampled; a negative barrier means that the Fermi level lies in the band, and its size is rough", "VASP supplied the band edges' small steps from the k-mesh to the true extrema, and the spin–orbit shift", "the two mixed elements' chemical potentials differ as the energies of formation of AlN and GaN do, or as nearly as the contact allows", "in choosing the cells, any more or less N than a stoichiometric face has was priced at whichever end of the semiconductor's range of chemical potentials favours it least", "AlGaN₂ is an ordered crystal, which stands for the alloy with equal parts", "the search could add or remove outer atoms, so the element that meets the contact needn't be the one that usually ends this face"], "caution": "Some of these results are doubtful; see the notes after them.", "electron_barrier_eV": 1.88, "hole_barrier_eV": 2.3, "hse06_band_gap_eV": 4.18, "interface_energy_J_per_m2": -2.27, "interface_energy_with_no_reservoir_J_per_m2": -1.05, "values_are": "means over the cells", "cells_without_a_result": 0, "barrier_standard_error_eV": 0.27, "barrier_standard_error_is": "from the 0.27 eV by which such a contact's cells usually scatter", "chemical_potentials_against_the_elements_eV": {"Al": -2.6, "Ga": -0.65, "N": -0.65, "Ti": -0.49, "C": -0.74}, "cells": [{"contact_face": "(0001)", "contact_strains_percent": [2.5, 2.5], "area_angstrom2": 25.7, "formula": "C12Al15Ga11N25Ti19", "electron_barrier_eV": 1.88, "hole_barrier_eV": 2.3, "interface_energy_J_per_m2": -2.27, "rough_electron_barrier_at_the_opposite_face_eV": 1.02, "k_mesh": [6, 6, 1], "largest_force_eV_per_angstrom": 0.069, "relaxation_settled": true, "thickest_mixed_layer_angstrom": 0.8, "contact_atoms": 34, "contact_atoms_over_3.6_angstrom_from_the_semiconductors": 19, "structure_from_the_learned_potential": {"lattice_angstrom": [[0.0, 5.448, 0.0], [-4.718, -2.724, 0.0], [-0.006, -0.003, 37.138]], "species": ["Ti", "Ti", "Ti", "C", "C", "C", "Ti", "Ti", "Ti", "N", "N", "Ga", "Ga", "Ti", "N", "N", "N", "Al", "Al", "Al", "N", "N", "N", "Ga", "Ga", "Ga", "N", "N", "N", "Al", "Al", "Al", "N", "N", "N", "Ga", "Ga", "Ga", "N", "N", "N", "Al", "Al", "Al", "N", "N", "N", "Ga", "Ga", "Ga", "Al", "N", "N", "N", "Al", "Al", "N", "N", "Ti", "Ti", "Ti", "C", "C", "C", "Ti", "Ti", "Ti", "C", "C", "C", "Ti", "Ti", "Ti", "Al", "Al", "Al", "Ti", "Ti", "Ti", "C", "C", "C"], "cartesian_positions_angstrom": [[-0.005, -0.006, -14.469], [-3.14, -0.005, -14.469], [-1.572, 2.73, -14.435], [-0.019, 1.822, -13.21], [-3.125, 1.822, -13.21], [-1.572, 4.52, -13.2], [-1.571, 0.808, -12.122], [-4.618, 0.912, -12.112], [-3.243, -1.811, -12.112], [-0.08, 0.005, -10.68], [-3.062, 0.001, -10.68], [-0.122, 1.988, -9.881], [-3.025, 1.984, -9.881], [-1.57, 4.473, -9.846], [-4.71, -0.913, -7.928], [-3.152, 1.81, -7.929], [-1.571, -0.911, -7.885], [-3.153, 0.003, -7.309], [-4.709, -2.72, -7.309], [-1.573, 2.71, -7.292], [-3.151, 0.004, -5.444], [0.002, 0.003, -5.444], [-1.574, 2.72, -5.434], [-4.717, -0.908, -4.744], [-1.574, 4.543, -4.753], [-3.148, 1.817, -4.744], [-4.718, -0.908, -2.798], [-1.573, 4.54, -2.798], [-3.145, 1.816, -2.798], [-3.145, 0.0, -2.226], [0.0, 0.0, -2.226], [-1.573, 2.724, -2.226], [-3.145, 0.0, -0.334], [0.0, 0.0, -0.334], [-1.573, 2.724, -0.334], [-4.718, -0.908, 0.334], [-1.573, 4.54, 0.334], [-3.145, 1.816, 0.334], [-4.718, -0.908, 2.3], [-1.573, 4.54, 2.3], [-3.145, 1.816, 2.3], [-3.145, 0.0, 2.872], [0.0, 0.0, 2.872], [-1.573, 2.724, 2.872], [-3.147, 0.001, 4.767], [-0.001, 0.001, 4.842], [-1.574, 2.725, 4.767], [-4.719, -0.864, 5.409], [-1.611, 4.52, 5.408], [-3.109, 1.796, 5.408], [-0.002, 0.0, 7.53], [-3.128, 1.806, 7.408], [-1.592, -0.92, 7.407], [0.0, 1.838, 7.407], [-1.574, 2.723, 8.064], [-3.145, 0.001, 8.064], [-1.573, 2.723, 9.904], [-3.145, 0.001, 9.904], [-0.0, 3.391, 11.04], [-2.936, -1.695, 11.04], [-1.782, 1.029, 11.041], [-0.001, 1.779, 12.184], [-3.178, 1.833, 12.185], [-1.542, -0.891, 12.185], [-0.001, 0.001, 13.394], [-1.574, 2.724, 13.499], [-3.147, -0.001, 13.499], [-0.001, 3.626, 14.746], [-1.577, 0.908, 14.745], [-3.143, 3.633, 14.745], [-3.154, 1.819, 15.795], [-0.001, 1.806, 15.796], [-1.566, -0.905, 15.796], [-0.003, -0.001, 18.069], [-1.578, 2.721, 18.068], [-3.152, -0.0, 18.068], [-3.149, 1.813, 20.344], [-0.01, 1.814, 20.344], [-1.58, -0.916, 20.338], [-0.006, 3.629, 21.383], [-1.578, 0.9, 21.38], [-3.151, -1.819, 21.383]]}, "structure_relaxed_in_r2scan": {"lattice_angstrom": [[0.0, 5.448, 0.0], [-4.718, -2.724, 0.0], [-0.003, -0.103, 37.007]], "species": ["Ti", "Ti", "Ti", "C", "C", "C", "Ti", "Ti", "Ti", "N", "N", "Ga", "Ga", "Ti", "N", "N", "N", "Al", "Al", "Al", "N", "N", "N", "Ga", "Ga", "Ga", "N", "N", "N", "Al", "Al", "Al", "N", "N", "N", "Ga", "Ga", "Ga", "N", "N", "N", "Al", "Al", "Al", "N", "N", "N", "Ga", "Ga", "Ga", "Al", "N", "N", "N", "Al", "Al", "N", "N", "Ti", "Ti", "Ti", "C", "C", "C", "Ti", "Ti", "Ti", "C", "C", "C", "Ti", "Ti", "Ti", "Al", "Al", "Al", "Ti", "Ti", "Ti", "C", "C", "C"], "cartesian_positions_angstrom": [[-0.004, 0.105, -14.445], [-3.14, 0.102, -14.444], [-1.57, 2.833, -14.407], [-0.017, 1.925, -13.172], [-3.128, 1.925, -13.17], [-1.573, 4.64, -13.185], [-1.573, 0.92, -12.096], [-4.631, 1.039, -12.095], [-3.23, -1.687, -12.094], [-0.098, 0.057, -10.657], [-3.045, 0.058, -10.655], [-0.127, 2.067, -9.852], [-3.017, 2.067, -9.851], [-1.574, 4.43, -9.872], [-4.696, -0.917, -7.891], [-3.167, 1.807, -7.891], [-1.573, -0.909, -7.869], [-3.146, 0.0, -7.309], [-4.717, -2.724, -7.309], [-1.572, 2.715, -7.321], [-3.146, 0.001, -5.42], [0.001, 0.001, -5.42], [-1.573, 2.718, -5.429], [-4.719, -0.908, -4.755], [-1.573, 4.537, -4.761], [-3.145, 1.816, -4.755], [-4.718, -0.908, -2.798], [-1.573, 4.54, -2.798], [-3.145, 1.816, -2.798], [-3.145, 0.0, -2.226], [0.0, 0.0, -2.226], [-1.573, 2.724, -2.226], [-3.145, 0.0, -0.334], [0.0, 0.0, -0.334], [-1.573, 2.724, -0.334], [-4.718, -0.908, 0.334], [-1.573, 4.54, 0.334], [-3.145, 1.816, 0.334], [-4.718, -0.908, 2.3], [-1.573, 4.54, 2.3], [-3.145, 1.816, 2.3], [-3.145, 0.0, 2.872], [0.0, 0.0, 2.872], [-1.573, 2.724, 2.872], [-3.145, 0.0, 4.761], [-0.0, -0.0, 4.765], [-1.573, 2.724, 4.761], [-4.718, -0.905, 5.43], [-1.575, 4.539, 5.43], [-3.143, 1.815, 5.43], [-0.0, 0.0, 7.917], [-3.147, 1.817, 7.387], [-1.571, -0.907, 7.387], [-0.0, 1.814, 7.387], [-1.573, 2.724, 8.005], [-3.145, 0.0, 8.005], [-1.573, 2.724, 9.852], [-3.145, 0.001, 9.852], [0.002, 3.437, 10.924], [-2.975, -1.719, 10.924], [-1.74, 1.005, 10.926], [-0.0, 1.804, 12.106], [-3.157, 1.822, 12.106], [-1.562, -0.901, 12.107], [0.001, -0.0, 13.293], [-1.574, 2.726, 13.376], [-3.147, 0.001, 13.375], [0.002, 3.632, 14.653], [-1.572, 0.908, 14.656], [-3.144, 3.631, 14.653], [-3.152, 1.819, 15.71], [0.0, 1.81, 15.71], [-1.567, -0.905, 15.712], [-0.0, 0.003, 17.973], [-1.576, 2.73, 17.968], [-3.155, 0.002, 17.969], [-3.142, 1.82, 20.235], [-0.008, 1.823, 20.234], [-1.575, -0.908, 20.227], [0.001, 3.634, 21.278], [-1.574, 0.91, 21.272], [-3.148, -1.814, 21.281]]}}], "notes_on_the_results": {"notes": ["a negative interface energy may mean that the two crystals gain by reacting, or may come from where a free chemical potential was put in its range. The barrier is that of the arrangements found, and another search could give a different one", "the search could add or remove atoms at the chemical potentials given, as if from a reservoir, and the interface energy includes what that gained; had the two crystals been their only source, with pure elements left over or the alloy's proportions shifted, the same cells would give −1.05 J/m², or less if those elements reacted in turn"]}, "run_times": ["structure search with the learned potential PET-MAD, 2 runs (82 to 238 atoms): 611 to 1,291 s each on 16 vCPUs (AMD EPYC).", "r²SCAN relaxation in our DFT code (82 atoms): 255 s on 16 vCPUs (Intel Xeon).", "r²SCAN single point in our DFT code (82 atoms): 151 s on 16 vCPUs (AMD EPYC)."]}